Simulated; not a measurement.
{"formula": "MnRhPdZn", "space_group": "F-43m", "property": "altermagnetism and spin splitting", "method": {"name": "r²SCAN", "program": "dft", "known_error": "Its classing of a given order agreed with a second analysis for all 137 antiferromagnets in our tests, so it is as sure as the calculated order and structure."}, "notes": ["In the calculated order, spins are opposed in half of the Mn–Mn pairs at 4.29 Å and in all at 6.07 Å. The real crystal's pattern can be another.", "The remaining notes are on the crystal's structure and ground state.", "r²SCAN can give a metal moments that are too large, or that the real one lacks, and can choose the wrong order."], "caution": "The crystal's structure or ground state is in some doubt; see the notes after the results.", "structure": {"cell": {"a": 6.067}, "sites": [["Mn", "4a", 0, 0, 0], ["Rh", "4c", 0.25, 0.25, 0.25], ["Pd", "4d", 0.75, 0.75, 0.75], ["Zn", "4b", 0.5, 0.5, 0.5]], "relaxed_in": "r²SCAN", "starting_structure": "a calculated one from the Alexandria database"}, "values": {"is_altermagnet": false, "largest_spin_moment_within_a_sphere_μB": 4.0}, "ground_state": {"method": "r²SCAN", "program": "dft", "energy_above_hull_meV_per_atom": 12, "magnetic_order": "antiferromagnetic"}, "notes_on_the_results": {"notes": ["It isn't an altermagnet, since a translation takes one spin's atoms to the other's, which makes the two spins' bands the same at every k-point. None of the orders that were searched is one.", "The remaining notes are on the crystal's structure and ground state.", "In its magnetic order, a distortion strains the crystal by up to 0.3%, which is averaged out in the structure that is given."]}}